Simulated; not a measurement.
{"title": "an adsorbed Ni atom taking Br from the terrace, and leaving as NiBr, on Ni(111) with 1 Br on the cell's terrace", "sort": "a metal adatom's uptake of a ligand, and its desorption", "process": "chemical etching, by neutral molecules or atoms in a vacuum, with no ions, light or solvent", "equation": "*Ni + *Br → NiBr(g)", "notation": "A star marks an atom or group that is bound to the metal, and (g) one molecule in the gas. The adatom is written with every ligand that touches it, whether or not that also touches the terrace.", "surface": "Ni(111), with one Ni adatom as *Ni, and 1 further Br on the terrace in each cell (1.2 per nm²). A learned potential relaxed 240 arrangements, and DFT 3 of the lowest that have just those ligands on the adatom, a further Br near it and a whole terrace. The lowest that kept those ligands and the terrace in DFT is used, and another form may be lower.", "series": [{"series": "A metal's adatom takes a ligand from the terrace and desorbs (the element that it takes: Br; the atoms of that element that it already has: 0; its other ligands, which are O atoms: 0; the atoms of that element on the cell's terrace: 1)", "what_changes": "the metal and its face", "here": "Ni on Ni(111)"}, {"series": "A metal's adatom takes a ligand from the terrace and desorbs (the metal and its face: Ni on Ni(111); the atoms of that element that it already has: 0; its other ligands, which are O atoms: 0; the atoms of that element on the cell's terrace: 1)", "what_changes": "the element that it takes", "here": "Br"}, {"series": "A metal's adatom takes a ligand from the terrace and desorbs (the metal and its face: Ni on Ni(111); the element that it takes: Br; its other ligands, which are O atoms: 0; the atoms of that element on the cell's terrace: 1)", "what_changes": "the atoms of that element that it already has", "here": 0}], "method": {"slab": "The slab was cut from the bulk crystal, with 4 atomic layers. The lowest 2 are held at the bulk's places. For this record DFT relaxed all but the 32 held atoms of the slab's 66 (Ni₆₅Br), in a periodic cell of 9.80 by 9.80 Å at 120° (0.83 nm²) that is 20 Å high.", "dft": "Plane-wave PAW DFT, with a cutoff of 510 eV (around which the plane waves fade out), a 3×3 mesh of k-points shifted from Γ by 0.5 and 0.5 of a step, Gaussian smearing of 0.2 eV and a dipole correction. Each gas is one molecule in a box, at the same cutoff. Structures were converged on r²SCAN+rVV10's own forces, to 0.03 eV/Å unless a doubt says otherwise, by our optimiser, in which a learned potential only chooses the next point. Each energy is then a single point with a search for lower electronic states, magnetic ones included. That search keeps the metal's magnetic order.", "search": "Paths were searched with the potential PET-MAD (PET-MAD-S 1.6, learned from r²SCAN without spin), with D3(BJ) added. From 2 choices of reacting atoms it relaxed 80 poses with the bonds half made, tried to climb from 2 of them to saddles, and drove the bonds from 10 other starts, and found 10 paths, repeats included. The choices were of these sorts: with Br pulled along the terrace; with Br pulled off the terrace. One of the lowest paths was then tried in DFT. Each saddle has a negative curvature in DFT, and was followed down on both sides. A lower path, or another reaction altogether, may exist. Beside those counts, a second search from 22 new starts, with another learned potential, offered DFT one further path. DFT's choice at that stage came from it. Lastly, a learned potential tried 138 hops, turns and uptakes, in search of a lower route, with any minima that the terrace's symmetry or an exchange of like atoms relates taken as one. DFT sized 1 route, by a few steps of relaxation at new minima, and across the proposed modes of new saddles. The record gives the best that DFT then followed, with each saddle converged and followed down on both sides. Not every saddle's vibrations were calculated, and at those without, only a few directions were tested for a second negative curvature.", "zero_point_terms": "They are harmonic, from the vibrations of 8 atoms at and around the reacting bonds, with all the others held.", "warnings": "The optimiser's points go through the program's interface for dynamics, which can warn of a trajectory's energy whenever the search jumps to an unrelated structure. A real change of electronic state at a given structure shows against its single point, and is then listed as a doubt."}, "known_errors": ["This sort of step hasn't been checked against measurements. In a related check of 14 measured bonds of H, O, Cl and I atoms to metals, r²SCAN+rVV10 overbound by a mean 12% (28% in the four with a halogen), where RPBE erred by 5%.", "In 25 such steps whose site and path were searched again, from other seeds and harder, the barrier moved by a mean 0.09 eV (16%). It fell by 0.1 to 0.2 eV in four, and rose by 0.1 to 0.5 eV in six. ", "Energies are electronic ones, extrapolated to no smearing, with no zero-point, thermal or entropy terms and no spin–orbit coupling. They hold for this slab and coverage, and the slab's size wasn't varied for this case.", "The adatom stands for one that a step edge, an ion or earlier etching has supplied, and the cost of making it isn't included. Real metals often etch through a thicker reacted layer, or as dimers and trimers, which weren't calculated."], "doubts": ["The leaving molecule has an open shell, for which semilocal DFT without spin–orbit coupling is less sure. That bears only on the energies to the gas."], "reacting_bonds": {"mechanism_searched": "The adatom binds one more Br, which may also stay bound to the terrace. The path ends at the adsorbed NiBr, if that has a minimum, and the desorption is then given only as an energy.", "bonds_to_form": ["Ni65–Br66"], "bonds_free_to_break_or_stay": ["Ni52–Br66", "Ni63–Br66", "Ni64–Br66"]}, "outcome": "4 saddles were found on the path. The step's largest rise is from the surface before the step to the products apart. At the path's end the new ligand is on 2 terrace atoms.", "values": [{"quantity": "barrier", "definition": "The energy of saddle 4 less that of the surface before the step. It's the path's largest rise from a minimum to a later saddle.", "eV": {"r²SCAN+rVV10": 0.13, "rev-vdW-DF2": 0.13, "RPBE": 0.13}, "agreement": "The slab's 2 methods with dispersion span 0.00 eV, or 0% of r²SCAN+rVV10's value.", "zero_point_term_to_add_eV": {"r²SCAN+rVV10": -0.01}}, {"quantity": "reverse barrier", "definition": "The energy of saddle 4 less that of the path's end. It's the largest such rise on the way back from the path's end, from a minimum that has the new bond, and before any clearly lower one that lacks it.", "eV": {"r²SCAN+rVV10": 0.11, "rev-vdW-DF2": 0.1, "RPBE": 0.14}, "agreement": "The slab's 2 methods with dispersion span 0.01 eV, or 9% of r²SCAN+rVV10's value.", "zero_point_term_to_add_eV": {"r²SCAN+rVV10": 0.0}}, {"quantity": "largest rise", "definition": "Each method's own largest rise from one state to a later one, between the reactants and the products, among the states that it calculated. In r²SCAN+rVV10 it's from the surface before the step to the products apart.", "eV": {"r²SCAN+rVV10": 3.69, "rev-vdW-DF2": 3.45, "RPBE": 2.41}, "agreement": "The slab's 2 methods with dispersion span 0.24 eV, or 7% of r²SCAN+rVV10's value.", "zero_point_term_to_add_eV": {"r²SCAN+rVV10": -0.03}}, {"quantity": "reaction energy", "definition": "The energy of the products apart less that of the surface before the step. It's negative where the step releases energy. The surface after was relaxed from an earlier path's end, and may not be in its lowest form.", "eV": {"r²SCAN+rVV10": 3.69, "rev-vdW-DF2": 3.45, "RPBE": 2.41}, "agreement": "The slab's 2 methods with dispersion agree on the sign, and span 0.24 eV, or 7% of r²SCAN+rVV10's value. RPBE, without dispersion, has the same sign as r²SCAN+rVV10.", "zero_point_term_to_add_eV": {"r²SCAN+rVV10": -0.03}}, {"quantity": "reaction energy before anything leaves", "definition": "The energy of the path's end less that of the surface before the step. The path's end may not be the adsorbed product's lowest form.", "eV": {"r²SCAN+rVV10": 0.03, "rev-vdW-DF2": 0.03, "RPBE": -0.01}, "agreement": "The slab's 2 methods with dispersion agree on the sign, and span 0.00 eV.", "zero_point_term_to_add_eV": {"r²SCAN+rVV10": -0.01}}, {"quantity": "desorption energy of what leaves", "definition": "The energy of the products apart less that of the path's end. It includes the surface's relaxation afterwards, and no barrier to it was searched for. The path's end may not be the adsorbed product's lowest form.", "eV": {"r²SCAN+rVV10": 3.66, "rev-vdW-DF2": 3.42, "RPBE": 2.41}, "agreement": "The slab's 2 methods with dispersion agree on the sign, and span 0.24 eV, or 7% of r²SCAN+rVV10's value. RPBE, without dispersion, has the same sign as r²SCAN+rVV10.", "zero_point_term_to_add_eV": {"r²SCAN+rVV10": -0.02}}], "rate_constants": {"about": "log₁₀ of rates in s⁻¹ over one saddle at one site, by harmonic transition-state theory. Each takes its method's energies, and r²SCAN+rVV10's quantum vibrations of the atoms that the zero-point terms cover, with those under 50 cm⁻¹ raised to that. The spread is that of the methods with dispersion. It isn't the whole error, since tunnelling, other paths, anharmonic motion and the other atoms' entropy are left out. None is given where a barrier is too low for the theory, or from a molecule that the method binds by under 3kT. They haven't been checked against measurements, and aren't rates of growth or etching.", "tables": [{"of": "From the surface before the step over saddle 4. The products lie above this saddle, so the whole step can be far slower.", "rates": [{"celsius": 25, "log10_per_second": {"r²SCAN+rVV10": 10.4, "rev-vdW-DF2": 10.3, "RPBE": 10.4}, "spread_in_decades": 0.1}, {"celsius": 250, "log10_per_second": {"r²SCAN+rVV10": 11.3, "rev-vdW-DF2": 11.3, "RPBE": 11.3}, "spread_in_decades": 0.0}, {"celsius": 600, "log10_per_second": {"r²SCAN+rVV10": 11.8, "rev-vdW-DF2": 11.8, "RPBE": 11.8}, "spread_in_decades": 0.0}]}, {"of": "Backwards from the path's end over saddle 4.", "rates": [{"celsius": 25, "log10_per_second": {"r²SCAN+rVV10": 10.6, "rev-vdW-DF2": 10.6, "RPBE": 10.0}, "spread_in_decades": 0.0}, {"celsius": 250, "log10_per_second": {"r²SCAN+rVV10": 11.3, "rev-vdW-DF2": 11.3, "RPBE": 11.0}, "spread_in_decades": 0.0}, {"celsius": 600, "log10_per_second": {"r²SCAN+rVV10": 11.7, "rev-vdW-DF2": 11.7, "RPBE": 11.5}, "spread_in_decades": 0.0}]}]}, "notes": ["A separate search found no form of the adsorbed product that lies more than 0.05 eV below the path's end in r²SCAN+rVV10.", "rev-vdW-DF2's values are less sure, since the program warned of the leaving gas (changed orbitals, fractionally occupied shell)."], "states": {"about": "All of these are r²SCAN+rVV10's, unless a key names another method. An atom's number is its place in the cell, and a bonded neighbour is any atom within about 1.3 times the sum of the covalent radii, which at a saddle can be a mere contact. Energies count from the surface before the step, with any arriving gas far away. An imaginary wavenumber is from DFT's curvature along a direction that the optimiser's model gave, so its size is a lower limit. Atoms' moments are Hirshfeld's. Where a molecule has no bound empty level, its LUMO is a state of its box. A d band's centre is taken from 10 eV below the Fermi level to 5 eV above. The dipole is the whole cell's, and is positive where its positive end is on top.", "in_order": [{"state": "the surface before the step", "is": "a minimum", "energy_eV": 0.0, "lengths_Å": {"Ni65–Br66": 4.29, "Ni52–Br66": 2.44, "Ni63–Br66": 2.44, "Ni64–Br66": 2.44}, "bonded_neighbours_Å": {"Ni52": "9 Ni at 2.43 to 2.53, Br66 2.44", "Ni63": "9 Ni at 2.41 to 2.53, Br66 2.44", "Ni64": "9 Ni at 2.41 to 2.53, Br66 2.44", "Ni65": "Ni57 2.28, Ni53 2.28, Ni56 2.29", "Br66": "Ni63 2.44, Ni64 2.44, Ni52 2.44"}, "bader_charges_e": {"Ni52": 0.12, "Ni63": 0.09, "Ni64": 0.09, "Ni65": 0.14, "Br66": -0.43}, "moments_muB": {"cell": 50.96, "Ni52": 0.76, "Ni63": 0.74, "Ni64": 0.75, "Ni65": 1.02, "Br66": 0.08}, "work_function_eV": 4.51, "d_band_centres_from_the_fermi_level_eV": {"Ni52": -1.93, "Ni63": -1.96, "Ni64": -1.96, "Ni65": -1.55}, "cell's_moment_by_method_muB": {"r²SCAN+rVV10": 51.0, "rev-vdW-DF2": 41.9, "RPBE": 42.8}, "dipole_e_Å": 0.22}, {"state": "the path's start", "is": "a minimum", "energy_eV": 0.0, "lengths_Å": {"Ni65–Br66": 4.29, "Ni52–Br66": 2.44, "Ni63–Br66": 2.44, "Ni64–Br66": 2.44}}, {"state": "saddle 1", "is": "a saddle", "energy_eV": 0.1, "lengths_Å": {"Ni65–Br66": 4.73, "Ni52–Br66": 2.44, "Ni63–Br66": 2.44, "Ni64–Br66": 2.43}, "angles_deg": {"Ni52–Br66–Ni65": 51, "Ni63–Br66–Ni65": 100, "Ni64–Br66–Ni65": 109}, "imaginary_wavenumber_per_cm": 58, "bonded_neighbours_Å": {"Ni52": "9 Ni at 2.41 to 2.53, Br66 2.44", "Ni63": "9 Ni at 2.41 to 2.53, Br66 2.44", "Ni64": "9 Ni at 2.40 to 2.53, Br66 2.43", "Ni65": "Ni57 2.23, Ni56 2.24, Ni60 2.63, Ni53 2.76", "Br66": "Ni64 2.43, Ni52 2.44, Ni63 2.44"}, "bader_charges_e": {"Ni52": 0.1, "Ni63": 0.09, "Ni64": 0.09, "Ni65": 0.13, "Br66": -0.43}, "moments_muB": {"cell": 51.18, "Ni52": 0.75, "Ni63": 0.74, "Ni64": 0.74, "Ni65": 1.17, "Br66": 0.07}, "work_function_eV": 4.48, "dipole_e_Å": 0.23, "other_bonds_since_the_reactants": "Ni60–Ni65 formed, and Ni53–Ni65 parted"}, {"state": "intermediate 1", "is": "a minimum", "energy_eV": 0.02, "lengths_Å": {"Ni65–Br66": 5.1, "Ni52–Br66": 2.44, "Ni63–Br66": 2.44, "Ni64–Br66": 2.43}, "other_bonds_since_the_reactants": "Ni60–Ni65 formed, and Ni53–Ni65 parted"}, {"state": "saddle 2", "is": "a saddle", "energy_eV": 0.11, "lengths_Å": {"Ni65–Br66": 4.95, "Ni52–Br66": 2.44, "Ni63–Br66": 2.44, "Ni64–Br66": 2.44}, "angles_deg": {"Ni52–Br66–Ni65": 115, "Ni63–Br66–Ni65": 93, "Ni64–Br66–Ni65": 54}, "imaginary_wavenumber_per_cm": 61, "bonded_neighbours_Å": {"Ni52": "9 Ni at 2.39 to 2.53, Br66 2.44", "Ni63": "9 Ni at 2.41 to 2.53, Br66 2.44", "Ni64": "9 Ni at 2.39 to 2.53, Br66 2.44", "Ni65": "Ni60 2.23, Ni56 2.24, Ni57 2.70, Ni55 2.72", "Br66": "Ni64 2.44, Ni52 2.44, Ni63 2.44"}, "bader_charges_e": {"Ni52": 0.1, "Ni63": 0.09, "Ni64": 0.1, "Ni65": 0.14, "Br66": -0.43}, "moments_muB": {"cell": 51.26, "Ni52": 0.75, "Ni63": 0.74, "Ni64": 0.76, "Ni65": 1.18, "Br66": 0.07}, "work_function_eV": 4.49, "dipole_e_Å": 0.23, "other_bonds_since_the_reactants": "Ni55–Ni65 and Ni60–Ni65 formed, and Ni53–Ni65 parted"}, {"state": "intermediate 2", "is": "a minimum", "energy_eV": 0.01, "lengths_Å": {"Ni65–Br66": 4.9, "Ni52–Br66": 2.44, "Ni63–Br66": 2.44, "Ni64–Br66": 2.44}, "other_bonds_since_the_reactants": "Ni55–Ni65 and Ni60–Ni65 formed, and Ni53–Ni65 and Ni57–Ni65 parted"}, {"state": "saddle 3", "is": "a saddle", "energy_eV": 0.1, "lengths_Å": {"Ni65–Br66": 4.34, "Ni52–Br66": 2.45, "Ni63–Br66": 2.44, "Ni64–Br66": 2.43}, "angles_deg": {"Ni52–Br66–Ni65": 57, "Ni63–Br66–Ni65": 84, "Ni64–Br66–Ni65": 120}, "imaginary_wavenumber_per_cm": 51, "bonded_neighbours_Å": {"Ni52": "9 Ni at 2.41 to 2.53, Br66 2.45", "Ni63": "9 Ni at 2.42 to 2.54, Br66 2.44", "Ni64": "9 Ni at 2.40 to 2.54, Br66 2.43", "Ni65": "Ni55 2.23, Ni56 2.23, Ni51 2.68, Ni60 2.71", "Br66": "Ni64 2.43, Ni63 2.44, Ni52 2.45"}, "bader_charges_e": {"Ni52": 0.11, "Ni63": 0.09, "Ni64": 0.09, "Ni65": 0.14, "Br66": -0.43}, "moments_muB": {"cell": 51.21, "Ni52": 0.77, "Ni63": 0.74, "Ni64": 0.74, "Ni65": 1.17, "Br66": 0.07}, "work_function_eV": 4.5, "dipole_e_Å": 0.22, "other_bonds_since_the_reactants": "Ni51–Ni65, Ni55–Ni65 and Ni60–Ni65 formed, and Ni53–Ni65 and Ni57–Ni65 parted"}, {"state": "intermediate 3", "is": "a minimum", "energy_eV": 0.04, "lengths_Å": {"Ni65–Br66": 3.83, "Ni52–Br66": 2.46, "Ni63–Br66": 2.44, "Ni64–Br66": 2.43}, "other_bonds_since_the_reactants": "Ni51–Ni65 and Ni55–Ni65 formed, and Ni53–Ni65 and Ni57–Ni65 parted"}, {"state": "saddle 4", "is": "a saddle", "energy_eV": 0.13, "lengths_Å": {"Ni65–Br66": 3.1, "Ni52–Br66": 2.47, "Ni63–Br66": 2.46, "Ni64–Br66": 2.52}, "angles_deg": {"Ni52–Br66–Ni65": 57, "Ni63–Br66–Ni65": 83, "Ni64–Br66–Ni65": 117}, "imaginary_wavenumber_per_cm": 58, "bonded_neighbours_Å": {"Ni52": "10 Ni at 2.43 to 2.70, Br66 2.47", "Ni63": "9 Ni at 2.42 to 2.54, Br66 2.46", "Ni64": "9 Ni at 2.41 to 2.54, Br66 2.52", "Ni65": "Ni51 2.23, Ni56 2.25, Ni55 2.64, Ni52 2.70", "Br66": "Ni63 2.46, Ni52 2.47, Ni64 2.52"}, "bader_charges_e": {"Ni52": 0.11, "Ni63": 0.09, "Ni64": 0.08, "Ni65": 0.19, "Br66": -0.46}, "moments_muB": {"cell": 51.3, "Ni52": 0.77, "Ni63": 0.75, "Ni64": 0.76, "Ni65": 1.14, "Br66": 0.08}, "work_function_eV": 4.52, "dipole_e_Å": 0.21, "other_bonds_since_the_reactants": "Ni51–Ni65 and Ni55–Ni65 formed, and Ni53–Ni65 and Ni57–Ni65 parted"}, {"state": "the path's end", "is": "a minimum", "energy_eV": 0.03, "lengths_Å": {"Ni65–Br66": 2.41, "Ni52–Br66": 2.59, "Ni63–Br66": 2.54, "Ni64–Br66": 3.0}, "bonded_neighbours_Å": {"Ni52": "10 Ni at 2.43 to 2.52, Br66 2.59", "Ni63": "9 Ni at 2.44 to 2.51, Br66 2.54", "Ni64": "9 Ni at 2.39 to 2.50", "Ni65": "Ni51 2.25, Ni56 2.29, Ni52 2.51, Br66 2.41", "Br66": "Ni65 2.41, Ni63 2.54, Ni52 2.59"}, "bader_charges_e": {"Ni52": 0.07, "Ni63": 0.09, "Ni64": 0.02, "Ni65": 0.29, "Br66": -0.46}, "moments_muB": {"cell": 51.38, "Ni52": 0.77, "Ni63": 0.77, "Ni64": 0.8, "Ni65": 1.07, "Br66": 0.08}, "work_function_eV": 4.62, "dipole_e_Å": 0.17, "other_bonds_since_the_reactants": "Ni51–Ni65 and Ni52–Ni65 formed, and Ni53–Ni65 and Ni57–Ni65 parted"}, {"state": "the surface after the step", "is": "a minimum", "bonded_neighbours_Å": {"Ni52": "9 Ni at 2.44 to 2.45", "Ni63": "9 Ni at 2.44 to 2.45", "Ni64": "9 Ni at 2.44 to 2.45"}, "bader_charges_e": {"Ni52": -0.03, "Ni63": -0.03, "Ni64": -0.03}, "moments_muB": {"cell": 50.64, "Ni52": 0.81, "Ni63": 0.81, "Ni64": 0.81}, "work_function_eV": 4.99, "cell's_moment_by_method_muB": {"r²SCAN+rVV10": 50.6, "rev-vdW-DF2": 41.1, "RPBE": 41.9}, "dipole_e_Å": 0.0}, {"state": "the leaving gas", "is": "a molecule of NiBr", "lengths_Å": {"Ni65–Br66": 2.17}, "bonded_neighbours_Å": {"Ni65": "Br66 2.17", "Br66": "Ni65 2.17"}, "bader_charges_e": {"Ni65": 0.47, "Br66": -0.47}, "moments_muB": {"molecule": 1.0, "Ni65": 0.99}, "homo_lumo_gap_eV": {"r²SCAN+rVV10": 1.24}}]}, "structures": {"about": "Positions in Å of the reacting groups and the atoms that hold them, with the vacuum along +z. The minima and saddles are r²SCAN+rVV10's. The slab is periodic in its plane, so two bonded atoms may be printed a cell apart.", "the path's start": "Ni51 2.49 1.39 11.96; Ni52 1.27 3.56 12.06; Ni53 2.45 5.68 11.97; Ni55 4.91 1.41 11.98; Ni56 3.70 3.52 11.97; Ni57 4.92 5.67 11.97; Ni60 6.12 3.54 12.00; Ni63 0.01 1.37 12.02; Ni64 -1.26 3.55 12.02; Ni65 3.69 4.96 13.75; Br66 -0.02 2.81 13.99", "saddle 1": "Ni51 2.48 1.38 11.96; Ni52 1.26 3.55 12.03; Ni53 2.50 5.65 12.03; Ni55 4.90 1.39 11.99; Ni56 3.66 3.48 11.93; Ni57 4.94 5.70 11.91; Ni60 6.08 3.56 12.03; Ni63 0.00 1.37 12.02; Ni64 -1.27 3.55 12.03; Ni65 4.37 4.57 13.75; Br66 -0.02 2.82 13.98", "saddle 2": "Ni51 2.48 1.38 11.97; Ni52 1.26 3.55 12.01; Ni53 2.46 5.67 11.98; Ni55 4.91 1.44 12.03; Ni56 3.64 3.53 11.93; Ni57 4.91 5.61 12.03; Ni60 6.18 3.53 11.93; Ni63 0.01 1.36 12.02; Ni64 -1.24 3.56 12.01; Ni65 4.92 3.54 13.76; Br66 0.01 2.82 13.98", "saddle 3": "Ni51 2.53 1.42 12.03; Ni52 1.26 3.57 12.03; Ni53 2.46 5.68 11.97; Ni55 4.95 1.36 11.92; Ni56 3.68 3.60 11.93; Ni57 4.91 5.68 11.98; Ni60 6.09 3.52 12.03; Ni63 0.02 1.37 12.03; Ni64 -1.27 3.56 12.03; Ni65 4.29 2.46 13.75; Br66 -0.02 2.83 13.98", "saddle 4": "Ni51 2.46 1.35 11.90; Ni52 1.30 3.55 12.08; Ni53 2.46 5.69 11.98; Ni55 4.86 1.44 12.05; Ni56 3.72 3.59 11.93; Ni57 4.92 5.68 11.97; Ni60 6.13 3.55 11.98; Ni63 -0.01 1.37 12.03; Ni64 -1.24 3.55 12.02; Ni65 3.10 2.42 13.75; Br66 0.03 2.77 14.05", "the path's end": "Ni51 2.47 1.36 11.90; Ni52 1.26 3.56 12.04; Ni53 2.46 5.68 11.99; Ni55 4.88 1.43 12.03; Ni56 3.72 3.57 11.96; Ni57 4.91 5.67 11.97; Ni60 6.13 3.54 11.99; Ni63 0.00 1.40 12.05; Ni64 -1.24 3.55 11.98; Ni65 2.77 2.56 13.77; Br66 0.41 2.55 14.27"}, "run_times": ["search for an adatom's site with the learned potential PET-MAD and D3(BJ), 2 runs (66 atoms): 253 to 395 s each on 16 vCPUs (AMD EPYC).", "r²SCAN+rVV10 relaxation, with the learned potential PET-MAD choosing the steps, 9 runs (64 to 66 atoms): 382 to 1,636 s each on 16 vCPUs (AMD EPYC, AMD EPYC 9755, Intel Xeon, Intel Xeon 6975P-C).", "r²SCAN+rVV10 single point, with a search for lower electronic states, 19 runs (64 to 66 atoms): 285 to 2,044 s each on 16 vCPUs (AMD EPYC, AMD EPYC 9755, Intel Xeon, Intel Xeon 6975P-C, Intel Xeon Platinum 8259CL).", "r²SCAN+rVV10 relaxations of a molecule in the DFT code, from several shapes and spins (2 atoms): 931 s on 8 vCPUs (AMD EPYC 9755).", "search for the step's paths with the learned potential PET-MAD and D3(BJ) (66 atoms): 348 s on 16 vCPUs (Intel Xeon).", "starts for a second search with the learned potential PET-MAD and D3(BJ) (66 atoms): 282 s on 8 vCPUs (AMD EPYC).", "searches for saddles and their ends with a learned potential, and not DFT, 6 runs (66 atoms): 6 to 30 s each on one shared H100.", "single points on a second search's paths with the learned potential PET-MAD and D3(BJ) (66 atoms): 28 s on 4 vCPUs (Intel Xeon).", "r²SCAN+rVV10 search for saddles and their ends in the DFT code, with the learned potential PET-MAD choosing the steps, 2 runs (66 atoms): 4,403 to 18,178 s each on 16 vCPUs (AMD EPYC, AMD EPYC 9755).", "r²SCAN+rVV10 relaxation of a molecule in the DFT code, with the learned potential PET-MAD choosing the steps, 2 runs (2 atoms): 147 to 252 s each on 8 vCPUs (Intel Xeon).", "r²SCAN+rVV10 single point of a molecule in the DFT code, with a search for lower electronic states, 2 runs (2 atoms): 132 to 141 s each on 8 vCPUs (AMD EPYC 9755, Intel Xeon).", "rev-vdW-DF2 single point of a molecule in the DFT code, with a search for lower electronic states (2 atoms): 188 s on 8 vCPUs (AMD EPYC).", "RPBE single point of a molecule in the DFT code, with a search for lower electronic states (2 atoms): 88 s on 8 vCPUs (Intel Xeon).", "rev-vdW-DF2 single point, with a search for lower electronic states, 2 runs (66 atoms): 207 to 214 s each on 16 vCPUs (AMD EPYC 9755, Intel Xeon).", "RPBE single point, with a search for lower electronic states, 2 runs (66 atoms): 136 to 224 s each on 16 vCPUs (AMD EPYC, Intel Xeon 6975P-C).", "rev-vdW-DF2 single points on 3 structures in the DFT code, with a search for lower electronic states (66 atoms): 415 s on 16 vCPUs (AMD EPYC).", "RPBE single points on 3 structures in the DFT code, with a search for lower electronic states (66 atoms): 405 s on 16 vCPUs (AMD EPYC).", "r²SCAN+rVV10 force constants by finite differences in the DFT code, 6 runs (64 to 66 atoms): 1,492 to 6,842 s each on 16 vCPUs (AMD EPYC, AMD EPYC 9755, Intel Xeon).", "r²SCAN+rVV10 force constants by finite differences in the DFT code (2 atoms): 147 s on 8 vCPUs (AMD EPYC).", "relaxations with a learned potential, and not DFT (66 atoms): 1 s on one shared H100.", "r²SCAN+rVV10 rough relaxation of a proposed saddle across its mode in the DFT code, with the learned potential PET-MAD choosing the steps, 4 runs (66 atoms): 715 to 1,988 s each on 16 vCPUs (AMD EPYC 9755).", "r²SCAN+rVV10 rough relaxation of a proposed minimum in the DFT code, with the learned potential PET-MAD choosing the steps, 3 runs (66 atoms): 773 to 837 s each on 16 vCPUs (AMD EPYC 9755).", "rev-vdW-DF2 single points on 5 structures in the DFT code, with a search for lower electronic states (66 atoms): 1,338 s on 16 vCPUs (AMD EPYC 9755).", "RPBE single points on 5 structures in the DFT code, with a search for lower electronic states (66 atoms): 1,613 s on 16 vCPUs (AMD EPYC 9755)."]}